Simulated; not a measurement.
{"formula": "Cu3Au7", "space_group": "C2/m", "property": "plasma frequency and Fermi velocity", "method": {"name": "r²SCAN", "program": "The DFT code and BoltzTraP2 26.3.1", "known_error": "In our tests on 28 metals, its plasma frequencies missed the measured ones by 13% in the median and were mostly too high, most of all in the magnets Fe and FeSn, at 1.7 and 2.6 times the measured."}, "notes": ["BoltzTraP2 interpolated the bands from 16934 irreducible k-points. The sums over the Fermi surface are at 300 K, without spin–orbit coupling. The plasma frequency is Drude's, unscreened. All electrons are taken to have one mean free path λ, which isn't calculated. Correlations that make electrons heavier are left out."], "structure": {"cell": {"a": 14.31, "b": 4.043, "c": 5.6, "beta": 102.3}, "sites": [["Cu", "2a", 0, 0, 0], ["Cu", "4i", 0.1995, 0, 0.6094], ["Au", "2c", 0, 0, 0.5], ["Au", "4i", 0.2033, 0, 0.119], ["Au", "4i", 0.3907, 0, 0.6741], ["Au", "4i", 0.4048, 0, 0.1813]], "relaxed_in": "r²SCAN", "starting_structure": "a calculated one from the Alexandria database"}, "values": {"plasma_frequency_eV": 7.37, "rms_fermi_velocity_1e5_m_per_s": 10.9, "resistivity_times_mean_free_path_1e-16_ohm_m2": 10.4, "lowest_plasma_frequency_eV": 6.56, "highest_plasma_frequency_eV": 7.88, "resistivity_times_mean_free_path_along_best_axis_1e-16_ohm_m2": 9.48, "resistivity_times_mean_free_path_along_worst_axis_1e-16_ohm_m2": 12.5}, "ground_state": {"method": "r²SCAN", "program": "dft", "energy_above_hull_meV_per_atom": 19, "magnetic_order": "none"}, "notes_on_the_results": {"notes": ["The plasma frequency is 7.88 eV at 10° from the normal to the bc plane, 7.62 along b and 6.56 at 10° from c, with a root mean square of 7.37. On their own k-mesh, these sums have 0.27 states per eV and atom at the Fermi level.", "The resistivity times λ is 9.48 × 10⁻¹⁶ Ω m² at 9° from the normal to the bc plane, 9.78 along b and 12.5 at 9° from c, with a harmonic mean of 10.4."]}, "run_times": {"this_property": ["r²SCAN single point with band energies, 42 runs (10 atoms, 280 k-points): from 13 s (bands at 148 k-points) to 31 s (bands at 891 k-points) on 16 vCPUs (AMD EPYC), summing to 16 min.", "BoltzTraP2, band interpolation and Boltzmann transport, 4 runs (10 atoms, 6 bands): from 13 s (384 irreducible k-points) to 52 s (2,731 irreducible k-points) on 4 vCPUs (AMD EPYC), summing to 94 s.", "BoltzTraP2, band interpolation and Boltzmann transport, 2 runs (10 atoms, 6 bands): 3.4 min (8,251 irreducible k-points) and 19 min (16,934 irreducible k-points) on 32 vCPUs (AMD EPYC).", "Together these used 17 vCPU-hours."]}}